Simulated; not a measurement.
{"formula": "ZrC", "space_group": "Fm-3m", "property": "optical response and colour of a metal", "method": {"name": "r²SCAN", "program": "dft", "known_error": "In our tests on 21 metals, its reflectance near 633 nm missed the measured one by 4 percentage points in the median, but by 19 to 28 in copper, TiN and AuAl₂, and in an earlier test by 38 in VN."}, "notes": ["The spectrum is that of independent particles, without local fields or spin–orbit coupling. The free electrons' damping isn't calculated, but taken as 0.1 eV. The transitions between bands are smeared by 0.1 eV, and their lifetimes, which would smooth peaks and dips, are left out.", "A reflectance is a flat surface's at normal incidence, and the colour is that of its mirror reflection in daylight. They and ε are means over polarisations. The film is free-standing and has that mean ε, and the sunlight is AM1.5G. The sphere is far smaller than the wavelength, and a value for a range is a mean over photon energy.", "The lowest plasmon is taken as the first energy at which ε₁ rises through zero with an ε₂ under 2, or under 5 if that zero is sharp. The strongest peak of energy loss can lie far higher. Over 8 eV ε₁ often grazes zero, so the plasmon can be many eV wide, and another zero could have counted. Its energy hasn't been tested against measurement."], "values": {"unscreened_plasma_energy_of_free_electrons_eV": 3.25, "lowest_plasmon_eV": 15.93, "interband_onset_eV": null, "reflectance_percent": {"450 nm": 39, "550 nm": 43, "633 nm": 46, "650 nm": 46}, "permittivity_at_633_nm": {"ε1": 3.7, "ε2": 15}, "interband_ε2": {"0.5 eV": 31, "0.75 eV": 32, "1 eV": 25, "1.25 eV": 20, "1.5 eV": 18, "2 eV": 15, "3 eV": 10, "5 eV": 9.2}, "colour_CIELAB": {"L*": 72, "a*": 1, "b*": 5, "C*": 5}, "sunlight_absorbed_by_an_opaque_piece_percent": 52, "daylight_through_a_10_nm_film_percent": 32, "absorption_of_a_small_sphere_in_water_um2_per_um3": {"400 to 700 nm": 16, "700 to 1350 nm": 6.4}, "mean_interband_ε2_from_800_to_2500_nm": 25}, "structure": {"cell": {"a": 4.711}, "sites": [["Zr", "4a", 0, 0, 0], ["C", "4b", 0.5, 0.5, 0.5]], "relaxed_in": "r²SCAN", "starting_structure": "a measured one from the Crystallography Open Database"}, "ground_state": {"method": "r²SCAN", "program": "dft", "energy_above_hull_meV_per_atom": 0, "magnetic_order": "none"}, "notes_on_the_results": {"notes": ["The mean ε₁ first rises through zero at 0.61 eV, but with an ε₂ of 37 that is too damped to count as a plasmon. The lowest zero that is sharp, or has little loss, is the plasmon at 15.93 eV.", "Up to 8 eV, the mean ε₂ of the transitions between bands has a local peak of 10 at 6.8 eV. It is already over 1 at 0.3 eV, the lowest energy that is looked at, so no onset is given. A clear window, in which it stays under 1 just above the plasmon, is looked for only where the plasmon lies under 5 eV.", "The absorption of a small sphere of it in water has no strong, clear peak between 0.5 and 5 eV, but rises to 44 μm² per μm³ by 5 eV. The sphere's plasmon needs ε₁ near −3.5 and a small ε₂."]}, "run_times": {"this_property": ["r²SCAN single point with independent-particle optics (2 atoms, 13×13×13 k-mesh, 15 empty bands): 9 s on 4 vCPUs (AMD EPYC)."]}}